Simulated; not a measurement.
{"formula": "MnTi5Te10", "space_group": "P-1", "property": "band gap", "method": {"name": "HSE06, without phonons or spin–orbit coupling", "program": "dft", "known_error": "In our tests HSE06 left no gap in two magnets that are measured to have one of about 1 eV or more."}, "notes": ["The calculation keeps the crystal's symmetry, so it could miss a gap that needs orbitals or charges to order, or atoms to pair.", "The remaining notes are on the crystal's structure and ground state.", "r²SCAN+rVV10 can give a metal moments that are too large, or that the real one lacks, and can choose the wrong order."], "caution": "The crystal's structure or ground state is in some doubt; see the notes after the results.", "values": {"band_gap_eV": 0.0}, "structure": {"cell": {"a": 6.66, "b": 7.637, "c": 9.346, "alpha": 107.53, "beta": 110.6, "gamma": 90.29}, "sites": [["Mn", "1a", 0, 0, 0], ["Ti", "1e", 0.5, 0.5, 0], ["Ti", "2i", 0.0928, 0.7074, 0.2001], ["Ti", "2i", 0.3122, 0.1019, 0.6006], ["Te", "2i", 0.0196, 0.9396, 0.6939], ["Te", "2i", 0.1848, 0.4495, 0.6987], ["Te", "2i", 0.2221, 0.3557, 0.1097], ["Te", "2i", 0.3884, 0.853, 0.0962], ["Te", "2i", 0.4127, 0.7455, 0.5002]], "relaxed_in": "r²SCAN+rVV10", "starting_structure": "a guess, made by putting other elements into another crystal's structure, and relaxing or resizing it with learned potentials"}, "ground_state": {"method": "r²SCAN+rVV10", "program": "dft", "energy_above_hull_meV_per_atom": 6, "band_gap_eV": 0.0, "band_gap_with_spin_orbit_eV": 0.0, "magnetic_order": "ferrimagnetic", "kind_of_order_is_decided_in_this_method": false}, "notes_on_the_results": {"notes": ["Neither spin has a gap at the Fermi level in HSE06.", "The remaining notes are on the crystal's structure and ground state.", "The magnetic order is undecided, since the lowest states are too close to rank with confidence."]}, "run_times": {"this_property": ["HSE06 single point with band energies, 2 runs (16 atoms, 36 k-points, bands at 14 k-points, spin-polarised): 2.1 to 2.2 min each on 32 vCPUs (AMD EPYC).", "PBEsol+U single point, 6 runs (16 atoms, 8 k-points, spin-polarised): 14 to 25 s each on 4 vCPUs (AMD EPYC), summing to 2.1 min.", "PBEsol+U search for the lowest filling of the orbitals (16 atoms, 8 k-points, spin-polarised, light settings): 8.4 min on 4 vCPUs (AMD EPYC).", "Together these used 3.0 vCPU-hours."]}}